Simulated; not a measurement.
{"formula": "InAl2Sb3", "space_group": "Cc", "property": "self-trapping of a carrier as a small polaron", "of": {"carrier": "electron"}, "method": {"name": "r²SCAN+rVV10 supercell at one k-point, searched from several distortions in PBEsol, with the carrier's self-interaction avoided by taking its energy from an orbital of the distorted, neutral cell and its forces from a run with a twentieth of it", "program": "VASP 6.6.1, with our DFT code for the permittivities", "known_error": "In 34 cases in oxides and halides, of which only three were free holes, it agreed with measurement on whether a carrier traps itself."}, "notes": ["A starting distortion around a single atom was calculated for In and Al, and for no other element.", "Only a few of the crystal's bonds and sites were distorted, so a trap elsewhere isn't ruled out.", "The values leave out spin–orbit coupling.", "The remaining notes are on the crystal's structure and ground state.", "The gap in r²SCAN+rVV10 is typically 20 to 30% too narrow, by our tests.", "With spin–orbit coupling a gap in r²SCAN+rVV10 is usually too narrow, so it needn't be nearer the real one than the gap without."], "structure": {"cell": {"a": 7.675, "b": 13.308, "c": 7.675, "beta": 109.31}, "sites": [["In", "4a", 0, 0.0856, 0], ["Al", "4a", 0.0003, 0.253, 0.5006], ["Al", "4a", 0.0006, 0.4171, 1.0001], ["Sb", "4a", 0.1111, 0.4177, 0.3686], ["Sb", "4a", 0.1311, 0.2583, 0.8701], ["Sb", "4a", 0.1344, 0.0909, 0.3869]], "relaxed_in": "r²SCAN+rVV10", "starting_structure": "a calculated one from the Alexandria database"}, "values": {"trapping_energy_eV": 0.0}, "ground_state": {"method": "r²SCAN+rVV10", "program": "our DFT code", "energy_above_hull_meV_per_atom": 1, "magnetic_order": "none"}, "notes_on_the_results": {"notes": ["The supercell has 48 atoms, and its images lie 11.7 Å apart. In that cell, at one mean-value k-point, away from Γ, VASP relaxed three starting distortions with PBEsol, in which none bound the electron, and then the likeliest of them with r²SCAN+rVV10. In r²SCAN+rVV10, at that k-point, the undistorted cell's lowest empty orbital is 47% on Sb, 36% on In and 16% on Al, counting only what lies within spheres about the atoms, which would miss much of it if it is s-like.", "No self-trapped electron was found. From the likeliest starting structure it spread too far to count as localised in both functionals, even when the forces that it exerts on the atoms were artificially increased. So the trapping energy is given as 0. A large polaron, wider than the cell, isn't ruled out."]}, "run_times": {"this_property": ["Our DFT code, r²SCAN single point, 2 runs (12 atoms): 11 s (3×3×3 k-mesh) and 29 s (5×5×5 k-mesh) on 4 vCPUs (AMD EPYC).", "Our DFT code, r²SCAN single point with band energies (12 atoms, 3×3×3 k-mesh, bands at 72 k-points): 20 s on 16 vCPUs (AMD EPYC).", "Our DFT code, r²SCAN single point with band energies, 2 runs (12 atoms, 3×3×3 k-mesh): 13 s (bands at 8 k-points) and 20 s (bands at 27 k-points) on 4 vCPUs (AMD EPYC).", "Our DFT code, r²SCAN DFPT Γ-point phonons, permittivity and Born charges with their ground state (12 atoms, 4×4×4 k-mesh, 6×6×6 k-mesh for the density and further k-points of its own for the field's response): 7.3 min on 16 vCPUs (AMD EPYC)."]}}